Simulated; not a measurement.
{"property": "migration barrier, by several methods", "host": "InGaZnO4", "host_structure": "ordered crystalline", "defect": "interstitial Si", "charge": 4, "unpaired_electrons": 0, "definition": "The highest point of the lowest path that was found on which the guest can travel without end in at least one direction, counted from the defect's lowest form (a form is a relaxed local minimum), at a fixed charge and spin. As for diffusion in equilibrium, the path needn't pass through that form, though a guest that starts there has to get out of it first. The guest may take a host atom's site while that atom stays beside it (within 3.3 Å for the lowest form, unless the path has a lower one, and about 4.6 Å on the way, or 0.3 Å more in the larger cell). It leaves out the energy to form the defect, and any trapping at others. That path is r²SCAN's, for travel along [0 1 0]. A rough first look in r²SCAN tried the charges +4, +2 and 0, and set aside +2 and 0, for which it had no lowest form that held its carriers. This one was taken as the only one left. It needn't be the stable one at a given Fermi level.", "in_every_method": "The structures are r²SCAN's, in fixed supercells on the host's r²SCAN lattice, and the other methods' values are at those. A method shares the doubts of those that it builds on. There is no zero-point, thermal or spin–orbit term, and the two functionals have no added dispersion term. The values are for supercells with no spin polarisation, and a state with opposite moments on two parts of the defect can be lower. A charged cell has a uniform background, and no correction, which would nearly cancel in a barrier.", "check_against_measurements": "The only measured barriers of interstitials in oxides were of H, Li and He in TiO₂, SnO₂ and In₂O₃. The methods agreed far better with each other than with those. The search can miss a lower form or path, which no later method would mend, and a measured barrier can include trapping or be along a harder direction.", "methods": [{"method": "r²SCAN", "program": "dft", "how": "Plane-wave PAW DFT, on the host's r²SCAN lattice, with the supercell fixed and all atoms free. Forms were relaxed from many starts and joined by climbing-image elastic bands, in r²SCAN at 420 eV, in 84 sites with one mean-value k-point. The search then went on from its low forms and hops in 252 sites with one mean-value k-point. In all it took 215 relaxations and 181 bands in r²SCAN. r²SCAN's barrier is from single points on the deciding structures, at 520 eV with 2×2×2 k-points. Those runs were made earlier, and aren't among the times below.", "known_error": "It missed 5 measured barriers in oxides by 0.42 eV on average (at worst 1.16 too low).", "doubts": ["Some of these results are doubtful; see the notes after them."], "barrier_eV": 1.97, "notes_on_the_results": {"doubts": ["In r²SCAN a form with the displaced host atom further from the guest, or the host further rearranged, lies up to 0.4 eV below the lowest compact form. It isn't the zero here, so the barrier may be too low by that much, or the defect may break up before it travels."]}}, {"method": "HSE06", "program": "dft", "how": "r²SCAN's value, plus the change from r²SCAN to HSE06 in self-consistent single points, in 84 sites at 520 eV with one mean-value k-point.", "known_error": "It missed 5 measured barriers in oxides by 0.44 eV on average (at worst 1.17 too low).", "barrier_eV": 1.94}, {"method": "RPA+ on r²SCAN's orbitals", "program": "dft", "how": "r²SCAN's value, plus the change from r²SCAN to exact exchange with random-phase correlation and a local short-range correction, evaluated once on r²SCAN's orbitals. That is for the whole cell of 84 sites at 500 eV, without the cores' correlation, at the one k-point (½, ½, 0).", "known_error": "It missed 5 measured barriers in oxides by 0.47 eV on average (at worst 1.16 too low). Another k-point moved its change by up to 0.24 eV in a test with a small gap, and by 0.03 or less in four others.", "barrier_eV": 1.91, "each_run_with_its_scf": ["21.3 minutes on 32 vCPUs, with 23 GiB", "23.9 minutes on 32 vCPUs, with 23 GiB"]}, {"method": "RPA+ on HSE06's orbitals", "program": "dft", "how": "HSE06's value, plus the change from HSE06 to exact exchange with random-phase correlation and a local short-range correction, evaluated once on HSE06's orbitals. That is for the whole cell of 84 sites at 500 eV, without the cores' correlation, at the one k-point (½, ½, 0).", "known_error": "It missed 5 measured barriers in oxides by 0.47 eV on average (at worst 1.16 too low). Other k-points moved its change by up to 0.05 eV in five hops in Si and Ge.", "barrier_eV": 1.92, "each_run_with_its_scf": ["28.9 minutes on 32 vCPUs, with 36 GiB", "30.0 minutes on 32 vCPUs, with 36 GiB"]}, {"method": "CCSD(T) embedded in RPA+", "program": "dft", "how": "The value in RPA+ on HSE06's orbitals, plus the change when coupled cluster with singles, doubles and perturbative triples replaces it for 60 electrons on and around 1 Si, 5 O, 1 Ga and 1 In, in the same cell and at the same k-point. It keeps about 8 to 11 virtual natural orbitals for each occupied one, with an MP2 correction for more. The rest of the crystal stays in RPA+.", "known_error": "It missed 5 measured barriers in oxides by 0.46 eV on average (at worst 1.13 too low). A larger region or more virtual orbitals moved it by up to 0.03 eV in five simple closed-shell hops.", "barrier_eV": 1.93, "each_run_with_its_scf_and_rpa": ["71.3 minutes on 32 vCPUs, with 39 GiB", "59.0 minutes on 32 vCPUs, with 39 GiB"]}], "warnings_in_those_runs": {"correlation_precision": "With these settings, the correlated method runs partly below double precision."}, "structures": {"about": "r²SCAN's places in the smaller cell, in Å, of the atoms near the change, at the minimum and then at the saddle, where like atoms are paired by nearness. The saddle needn't lie beside the minimum, so the arrows needn't show a single hop, and an atom's periodic image may be nearer to the guest than the place that is shown. A star marks CCSD(T)'s region.", "unit_cell_ang": [[5.758, 0.0, 0.0], [0.0, 3.296, 0.0], [-2.003, 0.0, 8.598]], "supercell_ang": [[3.755, 0.0, 8.598], [-5.758, 9.887, 0.0], [-5.758, -9.887, 0.0]], "atoms": ["Si* 0.00 0.00 0.00 → 0.34 -0.67 0.05", "O* 1.88 -3.31 0.39 → 1.28 -2.36 0.07", "O* 1.54 0.00 0.54 → 1.78 0.05 0.47", "O* 0.11 0.00 -1.63 → 0.21 -0.28 -1.55", "O* -0.82 -1.35 0.45 → -1.02 -1.54 0.43", "O* -0.82 1.35 0.45 → -0.64 1.05 0.57", "Ga* 1.91 -3.30 -1.56 → 1.80 -3.16 -1.69", "In* 2.85 -1.71 1.43 → 2.84 -1.64 1.48", "In 0.04 -3.35 1.56 → -0.06 -3.28 1.60", "In 2.89 -4.98 1.54 → 3.00 -5.16 1.84", "In 0.03 0.00 2.60 → -0.08 0.26 2.55", "Zn -1.03 -1.84 -1.68 → -1.14 -1.88 -1.77", "O 2.80 -1.61 -1.65 → 2.89 -1.60 -1.89", "O 1.04 -1.79 2.65 → 0.92 -1.60 2.58", "Zn -1.03 1.84 -1.68 → -0.89 1.62 -1.41", "Ga 2.02 0.00 -1.92 → 2.08 0.03 -1.91", "O 0.07 -3.35 -1.86 → -0.06 -3.42 -2.06", "O 2.85 -4.92 -1.74 → 2.73 -4.76 -1.47", "O 0.99 -5.01 2.53 → 1.01 -4.89 2.47", "O 3.83 -3.28 2.62 → 3.75 -3.26 2.55", "O -0.98 -4.90 0.52 → -0.97 -4.91 0.56"]}, "run_times": ["r²SCAN single point, in the DFT code, 2 runs (85 atoms): 8 to 9 s each on 16 vCPUs (AMD EPYC).", "HSE06 single point, in the DFT code, 2 runs (85 atoms): 51 s each on 16 vCPUs (AMD EPYC).", "RPA+ single point on r²SCAN's orbitals, in the DFT code, 2 runs (85 atoms): 1,278 to 1,433 s each on 32 vCPUs (AMD EPYC).", "RPA+ single point on HSE06's orbitals, in the DFT code, 2 runs (85 atoms): 1,735 to 1,800 s each on 32 vCPUs (AMD EPYC).", "CCSD(T) within RPA+ single point on HSE06's orbitals, in the DFT code, 2 runs (85 atoms): 3,540 to 4,281 s each on 32 vCPUs (AMD EPYC)."]}